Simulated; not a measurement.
{"formula": "Mn2FeReO6", "space_group": "P2_1/c", "property": "electronic permittivity and Born charges", "method": {"name": "HSE06 perturbation theory, with the ions held, on the structure from r²SCAN+U (U = 1.7 eV on Mn and 2.5 eV on Fe), in its magnetic order", "program": "dft", "known_error": "In our tests of HSE06 on 15 magnetic insulators, beside four in which it gave no value or didn't finish, the electronic permittivity was typically 6% from the measured one, and no crystal's mean error was much over 10%, except in two compounds of Eu, whose values were 20 and 51% too high, but no tested crystal had a moment on a 4d or 5d metal."}, "notes": ["The indices and the reflectance, at normal incidence, hold well below the gap and above the vibrations, and the polarisability is by Clausius and Mossotti's relation. A single permittivity is a mean over directions, and the single index and the reflectance follow from the mean electronic permittivity. The principal indices are listed lowest first, and the birefringence is their spread.", "Tensors have x along a and y in the plane of a and b, and a Born tensor is that of the atom at its site's listed position, with a row for each direction of the field. An element's sites are numbered in the structure's order.", "The structure's stability wasn't tested in HSE06.", "The values leave out spin–orbit coupling.", "The remaining notes are on the crystal's structure and ground state.", "The magnetic orders were compared without spin–orbit coupling, which is strong on Re, and can change which is lowest.", "r²SCAN+U can choose the wrong magnetic order, or give one to a crystal that really has none."], "caution": "Some of these results are doubtful; see the notes after them.", "values": {"electronic_permittivity": 8.26, "refractive_index": 2.87, "principal_refractive_indices": [2.599, 2.989, 3.017], "birefringence": 0.418, "reflectance_below_the_gap": 0.234, "electronic_polarisability_Å3_per_formula_unit": 18.2, "electronic_permittivity_tensor": [[9.1, 0, -0.09], [0, 8.93, 0], [-0.09, 0, 6.76]], "born_charges_e": [{"site": "Mn", "mean": 2.53, "tensor": [[2.57, -0.08, 0.37], [0.3, 2.53, -0.03], [-0.11, 0.42, 2.5]]}, {"site": "Fe", "mean": 2.3, "tensor": [[2.02, 1.44, -0.11], [0.67, 2.54, -0.64], [0.01, 0.18, 2.34]]}, {"site": "Re", "mean": 8.39, "tensor": [[8.34, 0.76, 0.62], [0.55, 8.36, 0.14], [-0.26, -0.05, 8.45]]}, {"site": "O1", "mean": -2.7, "tensor": [[-3.61, 1.17, -0.37], [1.12, -2.63, 0.46], [-0.23, 0.22, -1.87]]}, {"site": "O2", "mean": -2.56, "tensor": [[-2.15, -0.93, -1.08], [-1.03, -3.56, -1.31], [-0.38, -0.79, -1.98]]}, {"site": "O3", "mean": -2.61, "tensor": [[-1.98, -0.4, 0.83], [-0.01, -1.8, 0.66], [0.84, 0.64, -4.04]]}]}, "structure": {"cell": {"a": 5.214, "b": 5.349, "c": 9.351, "beta": 124.26}, "sites": [["Mn", "4e", 0.2373, 0.0487, 0.7462], ["Fe", "2a", 0, 0, 0], ["Re", "2d", 0.5, 0, 0.5], ["O", "4e", 0.1315, 0.1819, 0.4417], ["O", "4e", 0.2546, 0.7023, 0.4246], ["O", "4e", 0.3936, 0.0712, 0.2705]], "relaxed_in": "r²SCAN+U (U = 1.7 eV on Mn and 2.5 eV on Fe)", "starting_structure": "a calculated one from the Materials Project"}, "ground_state": {"method": "r²SCAN+U", "program": "dft", "energy_above_hull_meV_per_atom": 58, "magnetic_order": "antiferromagnetic"}, "notes_on_the_results": {"notes": ["Where the gap without exact exchange is narrow or closed, as it is here, HSE06's electronic permittivity can be far off.", "The remaining notes are on the crystal's structure and ground state.", "The crystal has moments on Re, which has no U, and in our tests on such compounds so narrow a gap in r²SCAN+U was typically a seventh of HSE06's."]}, "run_times": {"this_property": ["HSE06 single point (20 atoms, 36 k-points, spin-polarised): 13 min on 16 vCPUs (Intel Xeon).", "HSE06 DFPT permittivity and Born charges with their ground state (20 atoms, 36 k-points, further k-points of its own for the field's response, spin-polarised): 3.2 h on 32 vCPUs (Intel Xeon).", "Together these used 105 vCPU-hours."]}}